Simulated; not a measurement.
{"formula": "Au2(Se2O5)(SeO3)2", "space_group": "C2/c", "property": "doping limits", "method": {"name": "r²SCAN supercells of the charged native defects, at one k-point, corrected for their size, and set against HSE06's band edges", "program": "VASP 6.6.1, with our DFT code for the band edges and the permittivity, and pydefect 0.10.1 for the correction", "known_error": "Where two crystals' limits differed by 0.75 eV or more, the one with the lower value had reached the higher measured carrier density in 26 of 26 p-type pairs, mostly against three oxides, and 36 of 47 n-type ones, and in wide gaps the limits can be too hopeful by 0.7 eV or more."}, "notes": ["A limit is the Fermi level at which the first of these native defects costs nothing, and says nothing of whether a dopant dissolves or is shallow.", "The remaining notes are on the crystal's structure and ground state.", "In our tests on compounds of Rh, Ir, Pd, Pt or Au with oxygen or a halogen, the gap in r²SCAN was typically 30 to 50% narrower than HSE06's, which may itself be too wide."], "structure": {"cell": {"a": 20.503, "b": 4.189, "c": 13.412, "beta": 115.25}, "sites": [["Au", "4a", 0, 0, 0], ["Au", "4c", 0.25, 0.25, 0], ["Se", "8f", 0.0757, 0.2509, 0.2486], ["Se", "8f", 0.1675, 0.2377, 0.5877], ["O", "4e", 0, 0.0173, 0.25], ["O", "8f", 0.0342, 0.3575, 0.1096], ["O", "8f", 0.0966, 0.0102, 0.499], ["O", "8f", 0.1285, 0.0451, 0.7537], ["O", "8f", 0.1772, 0.4122, 0.4777], ["O", "8f", 0.2337, 0.0501, 0.1243]], "relaxed_in": "r²SCAN", "starting_structure": "a measured one from the Crystallography Open Database"}, "values": {"host_band_gap_eV": 2.98, "p_type_limit_above_valence_band_eV": 0.73, "n_type_limit_below_conduction_band_eV": null, "growth_for_these_limits": "the one that needs the least gas", "are_only_lower_bounds": true}, "ground_state": {"method": "r²SCAN", "program": "our DFT code", "energy_above_hull_meV_per_atom": 0, "magnetic_order": "none"}, "notes_on_the_results": {"notes": ["The limits are from vacancies of Au, Se and O; the vacancies of whole Se₂O₅ and SeO₃ ions; interstitial Au, Se and O; the antisites O on Se, O on Au, Se on O, Se on Au, Au on O and Au on Se. Of the sites of O, only three were calculated. Net charges are in brackets, with any spin. With its electrons paired, each is taken at its usual charges, or, if it has none, at growing charges of both signs, up to one that is too great for it, and beyond 4 only as far as its ions' full charges lead. Unpaired electrons are tried where one of those states has a level for them. A listed state needn't be the defect's stable one anywhere in the gap, and at a high charge may include carriers that the host traps beside it. No molecular ion was calculated as an interstitial. The supercell has 102 atoms, and its images lie 12.0 Å apart. There, at one mean-value k-point, away from Γ, VASP relaxed 142 defect structures with PBEsol, and then, with r²SCAN, each defect's best at each charge that it held. A relaxation stops, often at its first step in the second functional, once it is predicted to gain under 4 meV more in the first or 8 meV in the second, and that gain is counted. One that runs out of steps may have up to 50 meV left. The size correction (after Kumagai and Oba) uses a static permittivity of 5.4 to 10.7 by axis.", "Aligned by the mean electrostatic potential, HSE06's valence-band top lies 0.64 eV below r²SCAN's, and its conduction-band bottom 0.46 eV above r²SCAN's, whose gap is 1.88 eV with the supercell's settings. These values leave out spin–orbit coupling, which widens the ground state's gap by 0.05 eV. In compounds of Au, HSE06's gap may err either way, and the limits with it, which we haven't checked. The chemical potentials are bounded by the crystal's competing phases, calculated in our DFT code with r²SCAN at 0 K, and by O₂ at 1000 K and 1 bar, with free energies from CODATA and the NIST-JANAF tables. Any lower form of its own formula is ignored.", "p-type limit: 0.73 eV, counted from the valence-band top into the gap. With the Fermi level there, the O vacancy (2+) costs nothing. This is with chemical potentials, counted from the elements at 0 K, of 0.00 eV for Au, −1.23 eV for Se and −0.44 eV for O, in equilibrium with elemental Au and solid SeO₂ from the Materials Project. By these energies the crystal can't form from O₂ at 1000 K and 1 bar (−1.10 eV for O), so the growth that needs the least of that gas is taken, whether or not it is the best. For p-type doping it is usually the worst.", "In that growth, with the Fermi level at the valence-band top, the formation energies, in the order in which the donors would pin it, are −1.46 eV for the O vacancy (2+), −0.86 eV for interstitial Au (2+, spin 1/2), −1.05 eV for interstitial Au (3+), −0.33 eV for the O vacancy (+, spin 1/2), −0.94 eV for Au on O (3+), −0.80 eV for interstitial Se (4+), −0.52 eV for interstitial Se (3+, spin 1/2), −0.49 eV for Se on O (4+), −0.11 eV for interstitial Au (+), −0.14 eV for Au on O (2+, spin 1/2), 0.03 eV for Se on Au (+), 0.26 eV for Se on O (2+), 0.14 eV for Au on O (+), 0.50 eV for Se on O (3+, spin 1/2), 0.53 eV for the Se₂O₅ vacancy (2+), 1.75 eV for the Se₂O₅ vacancy (+, spin 1/2), 1.94 eV for Se on O (+, spin 1/2), 4.07 eV for O on Se (+, spin 1/2) and 4.22 eV for O on Au (+). Where a defect costs more at a greater charge, by these energies it never takes that charge with the Fermi level in the gap. For the SeO₃ vacancy (2+), Se on O (6+) and Se on O (5+) there is only a rough estimate from PBEsol, by which each would pin the Fermi level later. Around the O vacancy (2+), its nearest Se (at first 1.63 Å away) moves about 0.25 Å outwards.", "n-type limit: not settled, since a calculation gave no energy for the Se vacancy (4−), which might pin first. The structures that did settle put it at −0.32 eV or more, counted from the conduction-band bottom into the gap. Only with the Fermi level at that value would the Au vacancy (3−) cost nothing. This is in the same growth.", "In that growth, with the Fermi level at the conduction-band bottom, the formation energies, in the order in which the acceptors would pin it, are 0.97 eV for the Au vacancy (3−), 1.11 eV for interstitial O (2−), 1.65 eV for the Au vacancy (2−, spin 1/2), 3.13 eV for Au on Se (3−), 2.48 eV for O on Au (2−, spin 1/2), 2.78 eV for O on Se (2−), 1.60 eV for Au on O (−), 1.80 eV for interstitial O (−, spin 1/2), 1.80 eV for Au on Se (−), 2.64 eV for O on Se (−, spin 1/2) and 3.10 eV for O on Au (−). Where a defect costs more at a greater charge, by these energies it never takes that charge with the Fermi level in the gap. Around the Au vacancy (3−), its 4 nearest O (at first 1.98 to 2.02 Å away) move by 0.4 to 0.6 Å outwards.", "Interstitial Se (6+), interstitial Se (5+), O on Se (2+), O on Au (3+), O on Au (2+), Se on Au (3+), Se on Au (2+), Au on O (5+) and Au on O (4+) are left out, since each doesn't hold that charge here, and takes electrons from the valence band or from distant atoms. O on Se (4−), O on Se (3−), O on Au (3−), Se on O (2−), Se on O (−), Au on O (3−) and Au on O (2−) are left out, since each doesn't hold that charge here, and gives electrons to the conduction band or to distant atoms. Au on Se (2−) is left out, since it gave no energy, so a limit may in truth lie deeper in the gap. Whether a defect holds a charge was tested only in PBEsol or r²SCAN, so a state that is left out might be held with the Fermi level between r²SCAN's band edge and HSE06's. One of the runs for O on Se (2−) gave no usable energy, so a cheaper form may have been missed. A hole or an electron in a wide orbital that is made of a band's own states is taken to move with that band's edge from r²SCAN to HSE06. The formation energies above include that change, which is 0.64 eV for O on Se (+, spin 1/2)."]}, "run_times": {"this_property": ["Our DFT code, r²SCAN single point (34 atoms, 24 k-points): 18 s on 4 vCPUs (AMD EPYC).", "Our DFT code, HSE06 single point with band energies (34 atoms, 24 k-points, bands at 3 k-points): 4.2 min on 32 vCPUs (AMD EPYC).", "Our DFT code, r²SCAN single point with band energies (34 atoms, 48 k-points, bands at 4 k-points): 16 s on 16 vCPUs (AMD EPYC).", "Our DFT code, r²SCAN DFPT Γ-point phonons, permittivity and Born charges with their ground state (34 atoms, 40 k-points, further k-points of its own for the field's response): 3.6 min on 16 vCPUs (AMD EPYC).", "pydefect, finite-size charge corrections, 168 runs: 1 to 4 s each on 4 vCPUs, summing to 6.8 min.", "Its runs, timed or not, include those on the perfect crystal, and any on an element, but not those behind its hull of competing phases."]}}